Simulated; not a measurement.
{"formula": "YCo5", "space_group": "P6/mmm", "property": "surface energy and work function", "of": {"face": "(1 0 -1 1)", "terminations": ["half a plane of Co, with Co at 0.48 Å and Co at 0.96 Å beneath it as cut", "half a plane of Co, with YCo2 at 0.96 Å beneath it as cut"]}, "method": {"name": "r²SCAN on a slab", "program": "dft", "known_error": "In our r²SCAN tests on four faces of Fe and Ni, work functions were 0.25 to 1.0 eV too low, and Fe's mean surface energy matched measurement; other magnets' are untested."}, "notes": ["The slab was started in the crystal's magnetic order, and no other was tried at the face.", "The surface stress is rough: in our test on one face of a metal, it went from 0.8 to 1.9 N/m with the mesh and the thickness.", "The moments are sizes, for each element's outermost atoms, however deep those lie. Each is within a sphere whose radius is about 0.4 of its atom's shortest bond, so a change in that bond at the face changes the value by that alone.", "The cut leaves half of one plane on each side, and a face that ends in a whole plane can have very different values.", "The cut breaks 33.1 Co–Co (2.41 to 2.86 Å) and 29.7 Y–Co (2.86 to 3.15 Å) bonds per nm², for the two new faces together.", "The slab's two sides differ, so its energy and stress are their means, and any pair of numbers is in the order of the terminations.", "The slab is bare and stoichiometric. A learned potential (PET-OMat) chose its cut and starting positions, from which r²SCAN relaxed it, with its middle held. A reconstruction may have been missed, and no other thickness was tried.", "The remaining notes are on the crystal's structure and ground state.", "A real form can lie above another if it is made at high pressure or temperature. DFT can also misrank two forms, as r²SCAN puts rutile above anatase, and hcp Co above bcc.", "r²SCAN puts the magnetic metals Cr, Fe and Co too low in energy beside many of their compounds, so one that has been made can seem unstable, most of all where that element is among its competing phases.", "r²SCAN can give a metal moments that are too large, or that the real one lacks, and can choose the wrong order."], "caution": "Some of these results are doubtful; see the notes after them.", "structure": {"cell": {"a": 4.95, "c": 3.893}, "sites": [["Y", "1a", 0, 0, 0], ["Co", "2c", "1/3", "2/3", 0], ["Co", "3g", 0.5, 0, 0.5]], "relaxed_in": "r²SCAN", "starting_structure": "a measured one from the Crystallography Open Database", "slab": {"atoms": 48, "thickness_A": 11.5, "surface_cell": {"a": 6.3, "b": 9.42, "gamma": 75.2}}}, "values": {"mean_surface_energy_J_per_m2": 2.14, "work_function_eV": [4.18, 3.77], "mean_tensile_surface_stress_averaged_over_directions_N_per_m": 1.6, "outer_atoms_move_out_from_slab_middle_A": [{"Co": -0.2}, {"Co": -0.26}], "moment_within_spheres_of_topmost_atoms_μB": [{"Co": 2.05}, {"Co": 1.94}], "their_moment_within_spheres_in_the_crystal_μB": [{"Co": 1.83}, {"Co": 1.83}]}, "ground_state": {"method": "r²SCAN", "program": "dft", "energy_above_hull_meV_per_atom": 24, "magnetic_order": "ferromagnetic"}, "notes_on_the_results": {"notes": ["Those differ slightly, which adds to the error of any difference between the runs, and can by itself fail a check.", "The crystal itself has a stress across the face that comes to 0.4 N/m, so the surface stress may be off by about as much.", "Another cut of this face gives 2.14 J/m², as the mean of its two sides.", "Another cut of this face gives 2.19 J/m².", "The remaining notes are on the crystal's structure and ground state.", "The search of magnetic orders also led to another form, with space group Cmmm and 13.86 Å³ per atom, which is 11 meV per atom lower.", "Another structure of this formula, one built by analogy with a form of LaCo₅, in space group Imma, lies 12 meV per atom below the crystal."]}, "run_times": {"this_property": ["The learned potential PET-OMat, first guess at the structure, which DFT may not use (6 atoms): 8 s on 4 vCPUs (AMD EPYC).", "The learned potential PET-OMat, screening and relaxations of candidate slabs, 3 runs (at most 96 atoms): from 56 s (1 face) to 4.4 min (12 faces) on 16 vCPUs (AMD EPYC), summing to 6.3 min.", "r²SCAN relaxation in a fixed cell, 4 runs (spin-polarised, cell with vacuum): from 3.0 min (18 atoms, 80 k-points, 7 steps) to 31 min (48 atoms, 24 k-points, 12 steps) on 16 vCPUs (Intel Xeon), summing to 62 min.", "r²SCAN single point, 5 runs (spin-polarised): from 2.8 min (18 atoms, 154 k-points, cell with vacuum) to 18 min (48 atoms, 54 k-points, cell with vacuum) on 16 vCPUs (Intel Xeon), summing to 39 min.", "r²SCAN single point, 2 runs (6 atoms, spin-polarised): 4.3 min (2,783 k-points) and 4.6 min (2,464 k-points) on 4 vCPUs (Intel Xeon).", "r²SCAN relaxation in a fixed cell (18 atoms, 64 k-points, spin-polarised, cell with vacuum, 4 steps): 3.4 min on 16 vCPUs (Intel Xeon).", "r²SCAN single point (18 atoms, 121 k-points, spin-polarised, cell with vacuum): 2.4 min on 16 vCPUs (Intel Xeon).", "r²SCAN single point (6 atoms, 2,057 k-points, spin-polarised): 2.0 min on 4 vCPUs (Intel Xeon).", "Together these used 31 vCPU-hours.", "These runs were for 5 cuts of its faces together."]}}